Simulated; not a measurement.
{"formula": "MnCu7", "space_group": "Fm-3m", "property": "core-level shift in X-ray photoemission", "of": {"line": "Mn 2p", "reference": "ferromagnetic MnP, in space group 62"}, "method": {"name": "r²SCAN without spin–orbit coupling, with a core electron lifted to the Fermi level on one atom in a supercell of 64 atoms, and the valence electrons relaxed (ΔSCF). Our own script subtracts the reference crystal's result", "program": "VASP 6.6.1", "known_error": "Our only tests on magnets were ten lines of Fe, Co, Ni, NiO, Co₃Sn₂S₂, CuBi₂O₄ and VN (to which r²SCAN gives moments), of which divalent Cu's lay 1.5 eV below the measured one, and the others from 0.7 below to 0.4 above, while in ionic oxides without moments most lines were about 1 eV too high."}, "notes": ["A positive shift is a higher binding energy than the reference's. The initial-state part is from the level's depth in the ground state, and the screening part is positive where the hole is screened less well than in the reference. Satellites, vibrations and surfaces are left out.", "The level's depth is from the crystal's own cell, and the screening part from two runs of the supercell with the same settings, with the hole and without. There the hole's atom is a species of its own, and the others may have softer PAW files.", "The reference was calculated at its measured structure.", "The remaining notes are on the crystal's structure and ground state.", "r²SCAN can give a metal moments that are too large, or that the real one lacks, and can choose the wrong order."], "caution": "Some of these results are doubtful; see the notes after them.", "structure": {"cell": {"a": 7.248}, "sites": [["Mn", "4a", 0, 0, 0], ["Cu", "4b", 0.5, 0.5, 0.5], ["Cu", "24d", 0, 0.25, 0.25]], "relaxed_in": "r²SCAN", "starting_structure": "an ordered model of a disordered alloy, made by putting other elements into a structure from the Materials Project or the Crystallography Open Database and relaxing it with the learned potential PET-OMat"}, "values": {"binding_energy_from_the_fermi_level_eV": 638.83, "binding_energy_shift_eV": 0.13, "initial_state_part_eV": -0.28, "screening_part_eV": 0.41, "counted_from": "the Fermi level", "reference_counted_from": "the Fermi level"}, "ground_state": {"method": "r²SCAN", "program": "our DFT code", "energy_above_hull_meV_per_atom": 37, "magnetic_order": "antiferromagnetic"}, "notes_on_the_results": {"notes": ["The spins were started in the crystal's antiferromagnetic order. The calculated moment on Mn, if it is real, would split the line into a multiplet. That is left out, since the level is averaged over both spins, so a spectrum's tallest peak may lie elsewhere. The hole changes its atom's valence moment from 3.9 to 2.9 μB. A real line then has satellites, and this is the energy of its best screened part.", "In the reference, the hole changes its atom's moment from 1.9 to 0.3 μB, which is part of the screening there.", "The remaining notes are on the crystal's structure and ground state.", "In its magnetic order, a distortion strains the crystal by up to 0.5%, which is averaged out in the structure that is given."]}, "run_times": {"this_property": ["VASP, r²SCAN ground state with its core levels, 2 runs (spin-polarised): 4.5 min (8 atoms, 896 k-points) and 8.2 min (16 atoms, 490 k-points) on 16 vCPUs.", "VASP, r²SCAN ΔSCF core-level binding energy from a ground state and a core-hole run, 2 runs (spin-polarised): 39 min (32 atoms, 4×4×4 k-mesh) and 2.2 h (64 atoms, 3×3×3 k-mesh) on 16 vCPUs.", "Together these used 49 vCPU-hours.", "Its runs, timed or not, include those on its reference."]}}